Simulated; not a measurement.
{"step": "Cu(iPr-amd)* → Cu* + iPr-amd*", "covered_by": "iPr-amd*, 2 in the cell, or 1.1 a nm²", "abbreviations": {"iPr-amd": "N,N'-diisopropylacetamidinate, C8H17N2"}, "face": "θ-CuAl₂(001)", "about": "Part of a network of reactions for the thermal atomic layer deposition of CuAl2 on itself. The slab was cut from the crystal at rev-vdW-DF2's lattice (a = 6.044, c = 4.870 Å), and is 7.1 Å thick, with its lowest 55% of atoms held and Al outermost. In rev-vdW-DF2 it had the lowest surface energy of 29 endings of 9 low-index faces that aren't polar, each in its smallest cell, at chemical potentials midway between those of the film's equilibria with its two neighbouring solids. In rev-vdW-DF2's tests of this slab with Cl, CO and an adatom, a finer k-mesh than the energies' moved an energy of adsorption by up to 0.07 eV (5.8%), a wider cell (where the site was the same) by 0.02 eV (1.8%), and more held layers by 0.10 eV (8.0%), where the percentages are of those energies' mean size. The film is taken to be this form of the crystal, though it may grow in another, or be amorphous.", "method": "Plane-wave PAW DFT in our DFT code. rev-vdW-DF2 made the structures and vibrations, from starts that learned potentials proposed, and r²SCAN+rVV10, optB88-vdW and RPBE are single points on those structures. optB88-vdW is close kin to rev-vdW-DF2, so their agreement shows little. RPBE has no dispersion, so it binds large fragments too weakly, to the slab and to each other. A star marks what is adsorbed. Energies are electronic, with no zero-point energy unless they say so. PET-MAD ran with D3 dispersion. The slab is Al80Cu30, with its lowest 60 atoms held, in a cell of 1.83 nm² by 25 Å, with a dipole correction. Its k-mesh is 2×2 shifted for structures and 3×3 for energies, which are extrapolated from a Gaussian smearing of 0.2 eV. Each energy had a search for lower electronic states. rev-vdW-DF2's also tested for a magnet, and the other methods have spin only where it found one. In a bond or a structure the slab's atoms are marked (s) and the layer's (l), and z is from the slab's highest atom under the layer alone. Atoms count as bonded within 1.22 times the sum of their covalent radii plus 0.1 Å, and hollows of different stacking aren't told apart. Wavenumbers are with the slab held still, so by the reduced mass the stretch of a bond to one of its atoms is too low, by up to about half where that atom is much the lighter. The layer is held still too, so the stretch of a heavy atom's bond to one of its light atoms can be several times too low. The layer's copies are spectators, and whatever the equation names is added to them. Every structure has that same count, which stay whole on the slab but are arranged anew, and its energy is taken against the layer alone, as its own search arranged it, which needn't be the lowest way. What is added can squeeze the spectators into the rest of a small cell, which can cost more than on a wide face at this coverage. Only a metal atom that is added, bare or in a complex, may bond to spectators, and not if one of its ligands is their like. Any other bond to one counts as another species, and so as another step. Whether such a layer would form, or last at a process's temperature, isn't tested here. Each reactant and product is at its lowest found, in a cell of its own with the whole layer. But Cu(iPr-amd)* was sought by landing the free molecule, so a lower form may lie behind a barrier. A path may pass through such a form, and the values still count from the given one.", "the_layer_alone_in_rev-vdW-DF2": {"copies_by_their_bonds": {"N to 1 Al (×2)": 2}}, "search": "The learned potential PET-MAD began 32 scans, tried tops in 80 further arrangements of the spectators, and refined the lowest. DFT tried 3 of its lowest paths, and a lower one may exist. Moves between sites, of the spectators too, are taken to be faster than the step.", "known_errors": ["Against 15 barriers of small molecules on Ru, Rh, Ir and NiAl, derived from measurements (three are those of functionals that match molecular beams, one of them RPBE), the mean absolute error was 0.41 eV (46% of the mean size) in rev-vdW-DF2, 0.50 (55%) in r²SCAN+rVV10, 0.35 (39%) in optB88-vdW and 0.16 (18%) in RPBE. On average rev-vdW-DF2 put the 7 from the gas 0.56 eV (77%) too low, the 5 splittings on the surface 0.29 eV (31%) too low and the 3 recombinations 0.28 eV (22%) too high. In rev-vdW-DF2, 29 differences between them of over 0.2 eV (0.87 on average) were 58% off, and 86% had the right sign. So rev-vdW-DF2 missed our pass mark (0.2 eV and 25%, with differences under 50% off and 85% right in sign). RPBE met it. Trends between faces are barely tested. No measured case had a halogen, a precursor or a large ligand, or was on Mo or a silicide.", "In all 26 whole reactions that were checked against tabulated enthalpies (of metal halides, carbonyls and RuO₄), all four methods put the way from the gaseous precursor to the film too far uphill, by a mean 1.6 to 1.9 eV a molecule (47% to 57% of the mean size). Their spread doesn't show this error, and how it's shared among the steps is unknown.", "That check is of clean faces. Among spectators only two values were checked, water's binding among O on Ru and CO's barrier to burning among O on Rh (with 0.44 of a layer, against the measured 0.5), and the mean absolute error was 0.18 eV (20% of the mean size) in rev-vdW-DF2, 0.33 (37%) in r²SCAN+rVV10, 0.18 (21%) in optB88-vdW and 0.27 (30%) in RPBE. These are too few for a pass.", "A lower arrangement may exist. A fragment that is no step's reactant has seldom had such a start.", "Of 161 random states and tops on covered faces, a search twice as long from another seed found one lower by over 0.1 eV for 29 (18%), by 1.12 eV at most, and only a higher one for 25. It found one for 1 of the 2 that had none.", "In 14 random cases with no spin in the narrower cells, VASP's r²SCAN+rVV10 gave the saddles' heights over their two ends within 0.008 eV of this program's on average (1.0% of their mean size), and 0.04 eV at worst."], "outcome": "The top is a saddle that was converged on DFT's forces, with a negative curvature along its mode. DFT relaxations from its two sides gave the structures before and after it. Those could stop at 0.05 eV/Å, so either may be a shelf and no true minimum.", "top_above_the_reactants_eV": {"clean": {"rev-vdW-DF2": 0.62, "r²SCAN+rVV10": 0.74, "optB88-vdW": 0.57, "RPBE": 0.77}}, "top_above_the_free_molecule_eV": {"covered": {"rev-vdW-DF2": -3.32, "r²SCAN+rVV10": -3.6, "optB88-vdW": -3.66, "RPBE": -1.12, "range": "2.54 eV, 87% of their mean size (0.34 eV without RPBE)", "signs": "agree"}, "clean": {"rev-vdW-DF2": -3.7, "r²SCAN+rVV10": -3.94, "optB88-vdW": -3.86, "RPBE": -2.1}}, "entrance": "PET-MAD pressed the molecule through the layer onto the slab and lifted it off in several ways, and DFT relaxed only the highest point of the lowest one or two, with the height of its centre held and springs that keep its bonds from stretching far, which can raise it. A point whose layer then moved by over 0.8 Å is passed over, so the easiest way in may be lower. It lay 6.6 Å from the slab, and at -0.23 eV against the free molecule in rev-vdW-DF2. So no clear barrier over the gas was seen, but the potential may hide one further in. The layer moved by up to 0.3 Å in that relaxation, so a point further in may lie higher.", "rates": {"about": "By transition-state theory, at kT/h over the highest in free energy of the top and the two sides, with no tunnelling, diffusion or count of equivalent paths. Where two fragments meet, a constant is per site, and is to be multiplied by both coverages. The adsorbate's atoms vibrate harmonically on a rigid slab, with imaginary modes and those under 50 cm⁻¹ raised to that, which understates the entropy of what is loosely bound. They leave out the layer's own vibrations and the entropy of its arrangements. The products apart have no energy here, so no rise to them is counted.", "°C": [200, 300, 400], "from_the_gas": {"about": "Of an ideal gas that is trapped at every collision, and then either leaves or takes this step, on 15 sites a nm². It assumes a free way to where the path begins, which may be a ready hole in the layer, so the real chance may be orders of magnitude lower.", "collisions_per_site_and_s_at_10_Pa": [5600.0, 5100.0, 4700.0], "log10_chance_per_collision_if_the_way_in_is_free": {"rev-vdW-DF2": [0.0, 0.0, 0.0], "r²SCAN+rVV10": [0.0, 0.0, 0.0], "optB88-vdW": [0.0, 0.0, 0.0], "RPBE": [0.0, 0.0, 0.0], "range": [0.0, 0.0, 0.0], "range_without_RPBE": [0.0, 0.0, 0.0]}}}, "in_rev-vdW-DF2": {"apart": {"Cu(iPr-amd)*": "Cu to 4 Al and 1 Cu; N to 1 Al"}, "along_the_path": {"before": {"eV_against_the_top_on_the_structures_mesh": -0.78, "parting_Cu1–N7_Å": 1.95, "bonded": "Cu to 4 Al and 1 Cu; N to 1 Al"}, "top": {"eV_against_the_top_on_the_structures_mesh": 0.0, "parting_Cu1–N7_Å": 2.69, "bonded": "Cu to 3 Al and 1 Cu; N to 1 Al (×2)"}, "after": {"eV_against_the_top_on_the_structures_mesh": -0.77, "parting_Cu1–N7_Å": 3.99, "bonded": "Cu to 5 Al and 2 Cu; C to 1 Al; N to 1 Al (×2)"}}, "at_the_top": {"bonds_to_the_slab_Å": {"Cu1–Al(s)": [2.37, 2.47, 2.48], "Cu1–Cu(s)": [2.39], "N7–Al(s)": [2.42], "N18–Al(s)": [1.91]}, "own_bonds_Å": {"C2–C6": 1.51, "C6–N7": 1.32, "N7–C8": 1.46, "C8–C10": 1.53, "C8–C14": 1.53, "C6–N18": 1.35, "N18–C19": 1.46, "C19–C21": 1.53, "C19–C25": 1.53}, "bader_charge_e": -1.71, "bader_charges_e": {"Cu1": -0.81, "C2": 0.01, "C6": 1.01, "N7": -1.2, "C10": 0.01, "C14": 0.01, "N18": -1.39, "C19": 0.36, "C21": 0.01, "C25": 0.01}, "work_function_eV": {"the_layer_alone": 2.96, "with_it": 2.64}, "wavenumbers_cm-1": "7 59 60 70 72 87 93 101 108 116 138 155 170 183 201 216 255 257 272 292 310 375 401 420 437 476 508 569 666 795 797 865 897 905 916 923 928 992 1005 1058 1105 1111 1123 1136 1161 1192 1292 1313 1326 1332 1335 1343 1345 1354 1364 1409 1416 1421 1425 1431 1432 1439 1443 1448 1452 1457 1497 2832 2892 2901 2907 2931 2935 2951 2971 2979 2995 2998 2999 3005 3008 3011 3012 3100", "to_the_nearest_spectators_Å": ["H28–H(l) 2.19", "H22–C(l) 2.70"], "structure_Å": "Cu1 0.00 0.00 0.51; C2 1.87 -1.52 4.83; H3 1.22 -0.78 5.32; H4 2.90 -1.33 5.14; H5 1.58 -2.52 5.19; C6 1.72 -1.45 3.32; N7 0.54 -1.44 2.72; C8 -0.68 -1.53 3.52; H9 -0.45 -1.98 4.50; C10 -1.27 -0.14 3.76; H11 -1.52 0.34 2.79; H12 -2.19 -0.20 4.36; H13 -0.55 0.51 4.27; C14 -1.70 -2.46 2.86; H15 -1.27 -3.45 2.65; H16 -2.06 -2.03 1.91; H17 -2.58 -2.58 3.51; N18 2.77 -1.44 2.47; C19 4.18 -1.28 2.85; H20 4.71 -1.26 1.88; C21 4.78 -2.48 3.59; H22 4.59 -3.39 3.00; H23 4.36 -2.63 4.60; H24 5.87 -2.35 3.68; C25 4.49 0.08 3.49; H26 4.03 0.20 4.49; H27 4.12 0.89 2.84; H28 5.57 0.20 3.61; Cu(s) -1.29 -0.63 -1.39; Al(s) 1.95 -1.33 0.76; Al(s) -1.52 1.71 -0.44; Al(s) 1.74 1.51 -0.38; H(l) 7.75 0.19 3.33; C(l) 5.05 -6.03 2.60"}}, "doubts": ["Some of these results are doubtful; see the notes after them."], "notes_on_the_results": {"doubts": ["On a rigid slab the saddle has no imaginary mode, so its lowest one is left out of the rates.", "The top, with the layer, moves an atom of the slab by about 1.58 Å, so it doesn't simply lie on the face as that was cut."]}, "run_times": ["a search for a fragment's layers with the learned potential PET-MAD (245 atoms): 4,345 s on 16 vCPUs (AMD EPYC).", "anneals by molecular dynamics, and relaxations with a learned potential, and not DFT (164 atoms): 120 s on one shared H100.", "relaxations with a learned potential, and not DFT (164 atoms): 2 s on one shared H100.", "rev-vdW-DF2 relaxation of a slab in our DFT code, 5 runs (164 atoms): 231 to 421 s each on 16 vCPUs (AMD EPYC).", "rev-vdW-DF2 single point on a slab in our DFT code, with a search for lower electronic states, 4 runs (164 to 192 atoms): 42 to 984 s each on 16 vCPUs (AMD EPYC, Intel Xeon).", "a search for a fragment's poses with the learned potential PET-MAD (138 atoms): 2,123 s on 16 vCPUs (Intel Xeon).", "a search for a step's saddles with the learned potential PET-MAD, 2 runs (138 to 192 atoms): 2,703 to 3,894 s each on 16 vCPUs (AMD EPYC, Intel Xeon).", "a search for a fragment's poses among spectators with the learned potential PET-MAD (192 atoms): 3,704 s on 16 vCPUs (AMD EPYC).", "rev-vdW-DF2 search for a saddle and its ends in our DFT code, with the learned potential PET-MAD choosing the steps (192 atoms): 2,796 s on 16 vCPUs (AMD EPYC).", "r²SCAN+rVV10 single point on a slab in our DFT code, with a search for lower electronic states, 2 runs (164 to 192 atoms): 269 to 453 s each on 16 vCPUs (AMD EPYC, Intel Xeon).", "optB88-vdW single point on a slab in our DFT code, with a search for lower electronic states, 2 runs (164 to 192 atoms): 101 to 132 s each on 16 vCPUs (AMD EPYC, Intel Xeon).", "RPBE single point on a slab in our DFT code, with a search for lower electronic states, 2 runs (164 to 192 atoms): 65 to 90 s each on 16 vCPUs (AMD EPYC).", "rev-vdW-DF2 force constants of an adsorbate by finite differences in our DFT code, 5 runs (192 atoms): 833 to 1,841 s each on 16 vCPUs (AMD EPYC, Intel Xeon)."]}